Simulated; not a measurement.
{"formula": "Fe3Pd6Cu2", "space_group": "C2/m", "property": "orbital make-up of the electronic states", "method": {"name": "r²SCAN, with Löwdin's projections of the states", "program": "our DFT code", "known_error": "In our tests on 61 crystals, our DFT code and VASP agreed within 0.05 eV on a centre and 1 point on a share nine times in ten, but another choice of orbitals often changes a share by 10 to 60% of itself, and typically moves a centre by 0.1 eV, or by 0.3 for an early metal's d and 0.7 for a metal's p."}, "notes": ["Our DFT code projects the states on free atoms' orbitals, made orthogonal by Löwdin's method, and our own script averages over energy, so counts and shares are approximate.", "A shell's centre is the mean energy of the middle 80% of its filled states, over all its element's atoms, and its marks are the means around their 10% and 90% points. Its count includes its share of the bonds, so a formally empty shell has one too.", "Energies are from the Fermi level, and states are counted down to −12 eV. A shell may have gaps between its marks, so its centre is a mean and needn't be a level. Weight in a distant band can pull a mark far out, and the centre too.", "Densities of states are of both spins, and are converged to about 5%, except beside narrow peaks and in dips. Those at the Fermi level are averaged over about 0.1 eV, so beside a steep edge they take in its tail.", "The rest of the states lies in shells that aren't named, such as most elements' outer s, or in no orbital, as between the atoms. Most metals' empty p shells aren't projected on, so their neighbours' counts and shares take in part of that weight.", "The remaining notes are on the crystal's structure and ground state.", "r²SCAN puts the magnetic metals Cr, Fe and Co too low in energy beside many of their compounds, so one that has been made can seem unstable, most of all where that element is among its competing phases.", "r²SCAN can give a metal moments that are too large, or that the real one lacks, and can choose the wrong order."], "structure": {"cell": {"a": 13.553, "b": 3.873, "c": 5.971, "beta": 105.67}, "sites": [["Fe", "2a", 0, 0, 0], ["Fe", "4i", 0.0931, 0, 0.4521], ["Pd", "4i", 0.1764, 0, 0.9092], ["Pd", "4i", 0.2778, 0, 0.3717], ["Pd", "4i", 0.4657, 0, 0.2656], ["Cu", "4i", 0.3594, 0, 0.8226]], "relaxed_in": "r²SCAN", "starting_structure": "a calculated one from the Alexandria database"}, "values": {"filled_shells": {"Fe 3d": {"electrons_per_atom": 6.5, "centre_eV": -3.57, "lower_mark_eV": -5.4, "upper_mark_eV": -1.0}, "Pd 4d": {"electrons_per_atom": 9.4, "centre_eV": -3.19, "lower_mark_eV": -5.2, "upper_mark_eV": -1.2}, "Cu 3d": {"electrons_per_atom": 9.8, "centre_eV": -2.61, "lower_mark_eV": -4.3, "upper_mark_eV": -1.4}}, "states_at_the_fermi_level_per_eV_per_atom": 0.53, "mean_states_per_eV_per_atom_in_ranges_from_the_fermi_level": {"−1.5 to 0 eV": 0.98, "−0.3 to 0 eV": 0.47, "0 to 0.3 eV": 0.63, "0 to 1.5 eV": 0.74}, "shares_at_the_fermi_level_percent": {"Fe 3d": 42, "Pd 4d": 29, "Cu 3d": 4, "the rest": 25}, "states_at_the_fermi_level_per_eV_per_atom_of_its_element": {"Fe 3d": 0.8, "Pd 4d": 0.28, "Cu 3d": 0.13}}, "ground_state": {"method": "r²SCAN", "program": "our DFT code", "energy_above_hull_meV_per_atom": 54, "magnetic_order": "ferromagnetic"}, "notes_on_the_results": {"notes": ["Within 1.5 eV of the Fermi level the density of states, per eV and atom and averaged over about 0.1 eV, is highest (1.94) at −1.45 eV. Within 1.5 eV of the Fermi level it is lowest (0.45) at −0.15 eV."]}, "run_times": {"this_property": ["Our DFT code, r²SCAN single point with density of states (11 atoms, 600 k-points, 3,888-point k-mesh for the density of states, spin-polarised): 3.6 min on 16 vCPUs (AMD EPYC)."]}}